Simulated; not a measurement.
{"formula": "CsMn(CN)3", "space_group": "Fm-3m", "property": "magnetocrystalline anisotropy and orbital moments", "method": {"name": "r²SCAN with spin–orbit coupling, by second variation with a local stand-in for r²SCAN's exchange–correlation kernel in the spins' response", "program": "dft", "known_error": "On 20 ferromagnetic metals in our tests, given their measured structures and orders, it had the measured easy direction for 15 and the anisotropy constant within a factor of two for 10, but another order can reverse its sign."}, "notes": ["The finest k-mesh has 1,728 points, with 143 empty bands and a smearing of 0.1 eV.", "By its cubic symmetry the crystal has no anisotropy of second order.", "An element's sites are numbered as they come in the structure.", "The remaining notes are on the crystal's structure and ground state.", "Without a U, r²SCAN can turn an insulating salt or complex with moments into a metal.", "r²SCAN can give a metal moments that are too large, or that the real one lacks, and can choose the wrong order."], "caution": "Some of these results are doubtful; see the notes after them.", "structure": {"cell": {"a": 10.053}, "sites": [["Cs", "8c", 0.25, 0.25, 0.25], ["Mn", "4a", 0, 0, 0], ["Mn", "4b", 0.5, 0.5, 0.5], ["C", "24e", 0.1902, 0, 0], ["N", "24e", 0.3071, 0, 0]], "relaxed_in": "r²SCAN", "starting_structure": "a measured one from the Crystallography Open Database"}, "values": {"anisotropy_constant_MJ_per_m3": null}, "ground_state": {"method": "r²SCAN", "program": "dft", "energy_above_hull_meV_per_atom": 95, "magnetic_order": "ferromagnetic"}, "notes_on_the_results": {"notes": ["The cell in which it was calculated lacks the crystal's cubic symmetry, so the constant below is only that cell's error, and isn't given as a value.", "Spin–orbit coupling is added to the collinear state by second variation. In r²SCAN the spin moments within atomic spheres are Mn1 0.60, Mn2 1.36 μB. The net spin moment gives μ₀M = 0.09 T.", "The easy axis comes out as a. Spins at right angles to it, along b, cost 0.0003 meV per magnetic atom more, so K = 0.0004 MJ/m³, to within about 0.0113 from the k-points and their smearing. K is too near its error, so which direction is easier isn't settled. The order has less symmetry than the crystal, and these directions are for one of its domains.", "In meV per magnetic atom, the energy along b less that along a is made of +0.0004 from spin–orbit coupling in second variation and +0.0000 from the dipolar fields of every atom's moment (without a sample's shape). Half the change in each element's spin–orbit energy is Cs +0.0000, Mn +0.0006, C +0.0000, N +0.0000. That splits what two elements cause together equally between them, and would add up to the first part if second order were exact.", "Orbital moments within atomic spheres, in second variation, with the spins along a and then along b, and positive where parallel to the atom's spin: Mn2 0.040 and 0.039 μB.", "The anisotropy field 2|K|/M would be 0.0112 T and the hardness 0.25, but no field, magnetic hardness or energy product is given as a value, since K's sign isn't settled.", "The remaining notes are on the crystal's structure and ground state.", "Its volume ends 15% smaller than in the measured structure from which it began, which is beyond the usual error.", "An atom of Mn has a shortest bond of 1.94 Å, against 2.19 in the starting structure. So it may have ended in a lower spin state than the real crystal's, and then the structure, moments and gap aren't the real one's."]}, "run_times": {"this_property": ["r²SCAN single point with force-theorem magnetic anisotropy, 2 runs (16 atoms, 6×6×6 k-mesh, spin-polarised): 39 s and 1.7 min (12×12×12 k-mesh for the non-self-consistent bands) on 16 vCPUs (AMD EPYC).", "pymatgen, Ewald sums of magnetic dipoles: 1 s on 4 vCPUs (AMD EPYC).", "Together these used 37 vCPU-minutes."]}}